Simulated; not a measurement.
{"formula": "InGa2NpCl6", "space_group": "R3", "property": "magnetic ground state among collinear orders", "method": {"name": "r²SCAN+rVV10", "program": "dft", "known_error": "On compounds of Ce, Yb and the actinides in our tests, it told rightly whether a magnet has a net moment or is an antiferromagnet in 29 of 41, and gave moments to 30 of 43 that have no magnetic order."}, "notes": ["The moments are spins alone, and a site's is that within a sphere whose radius is about 0.4 of its atom's shortest bond.", "The values with spin–orbit coupling rest on a further run, with no atom moved and the spins started along c. All the others leave it out. A small change in an actinide's spin doesn't show that the coupling matters little.", "A partly filled 5f shell has several states in r²SCAN, and a calculation can end in one that is up to 0.1 eV per atom above the lowest, with another gap and another ranking of the magnetic orders.", "The moments on neptunium are the spins alone, without the orbital moment, which opposes the spin and is usually as large or larger. The real moments on neptunium, and their order, may be quite different, or they may vanish.", "r²SCAN puts the filled 5f levels of neptunium too high and the empty ones too low, so the real gap may be much wider than r²SCAN's, as it was by 1.5 to 2 eV in our tests of three dioxides."], "caution": "Some of these results are doubtful; see the notes after them.", "structure": {"cell": {"a": 7.788, "c": 16.52}, "sites": [["In", "3a", 0, 0, 0], ["Ga", "3a", 0, 0, 0.2517], ["Ga", "3a", 0, 0, 0.7737], ["Np", "3a", 0, 0, 0.5413], ["Cl", "9b", 0.0623, 0.7494, 0.14], ["Cl", "9b", 0.09, 0.403, 0.3254]], "relaxed_in": "r²SCAN+rVV10", "starting_structure": "a calculated one from the Alexandria database"}, "values": {"magnetic_order": "ferromagnetic", "kind_of_order_is_decided_in_this_method": false, "net_moment_μB_per_formula_unit": 4.0, "magnetisation_T": 0.16, "site_moments_μB": {"Np": 3.68}, "with_spin_orbit": {"sizes_of_spin_moments_μB": {"Np": 3.54}, "net_spin_moment_μB_per_formula_unit": 3.88}, "without_it_on_the_same_k_points": {"sizes_of_spin_moments_μB": {"Np": 3.68}, "net_spin_moment_μB_per_formula_unit": 4.0}, "list_of_orders": [{"order": "spins opposed in 1/3 of the Np–Np pairs at 7.11 Å", "energy_meV_per_magnetic_atom": -70}, {"order": "spins opposed in 2/3 of the Np–Np pairs at 7.11 Å", "energy_meV_per_magnetic_atom": -70}, {"order": "parallel spins", "energy_meV_per_magnetic_atom": 0}, {"order": "spins opposed in all of the Np–Np pairs at 7.11 Å", "energy_meV_per_magnetic_atom": 0.1}]}, "ground_state": {"method": "r²SCAN+rVV10", "program": "dft", "energy_above_hull_meV_per_atom": 168}, "notes_on_the_results": {"notes": ["By their coarse meshes of k-points, the list's energies can be several meV off.", "The crystal's relaxation moved far from the starting structure.", "The magnetic order is undecided, since the lowest states are too close to rank with confidence. One of them has opposed spins and no net moment, and the values are for another.", "This is the lowest state found from eight collinear starts. The list's distances and energies, per Np, are from rougher runs with fewer k-points, on the structure relaxed from parallel spins. With the two compared states relaxed and with the full k-points, the best other state lies 0.1 meV per Np higher.", "The rougher runs and the final ones disagree by far more than their k-points explain, so they probably reached different fillings of the orbitals. So the differences from parallel spins in the list aren't couplings of the spins, and the order is in doubt."]}}